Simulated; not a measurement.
{"fragment": "CCOH", "formula": "C2HO", "face": "Ir(211)", "about": "Part of a network of reactions for the thermal atomic layer deposition of Ir on itself. The slab was cut from the crystal at rev-vdW-DF2's lattice (a = 3.859 Å), and is 8.5 Å thick, with its lowest 50% of atoms held. It has (111) terraces three atoms wide, between (100) steps. In rev-vdW-DF2's tests of this slab with Cl, CO and an adatom, a finer k-mesh than the energies' moved an energy of adsorption by up to 0.008 eV (0.4%), a wider cell (where the site was the same) by 0.009 eV (0.5%), and more held layers by 0.02 eV (1.2%), where the percentages are of those energies' mean size.", "method": "Plane-wave PAW DFT. rev-vdW-DF2 made the structures and vibrations, from starts that learned potentials proposed, and r²SCAN+rVV10, optB88-vdW and RPBE are single points on those structures. optB88-vdW is close kin to rev-vdW-DF2, so their agreement shows little, and RPBE has no dispersion, so it binds large fragments too weakly. A star marks what is adsorbed. Each fragment is alone in its cell on a clean face, where a film that grows is crowded and rough. Energies are electronic, with no zero-point energy unless they say so. The slab is Ir72, with its lowest 36 atoms held, in a cell of 1.09 nm² by 25 Å, with a dipole correction. Its k-mesh is 2×2 shifted for structures and 3×3 shifted for energies, which are extrapolated from a Gaussian smearing of 0.2 eV. Each energy had a search for lower electronic states. rev-vdW-DF2's also tested for a magnet, and the other methods have spin only where it found one. Free molecules and solids were relaxed in rev-vdW-DF2 too, in cells and meshes of their own, and each method has one cutoff for them and the slab. Atoms count as bonded within 1.22 times the sum of their covalent radii plus 0.1 Å, and hollows of different stacking aren't told apart. Wavenumbers are with the slab held still, so by the reduced mass the stretch of a bond to one of its atoms is too low, by up to about half where that atom is much the lighter.", "search": "The learned potential PET-MAD relaxed 112 starts, which were made by docking it at random sites. It then tried 64 changes to the lowest. Another learned potential relaxed 144 more starts. DFT relaxed 5 of the proposed structures.", "known_errors": ["Against 9 binding energies of H, O and small molecules on Ru, Rh and Ir, derived from measurements, the mean absolute error was 0.33 eV (29% of the mean size) in rev-vdW-DF2, 0.49 (43%) in r²SCAN+rVV10, 0.33 (29%) in optB88-vdW and 0.29 (25%) in RPBE. In rev-vdW-DF2, all of them were too strong. RPBE's error is mostly that of NH₃ and two alkanes, which it binds too weakly or not at all. In rev-vdW-DF2, 7 differences between them of over 0.2 eV (0.61 on average) were 25% off, and 100% had the right sign. So rev-vdW-DF2 missed our pass mark (0.2 eV and 25%, with differences under 50% off and 85% right in sign). Trends between faces are barely tested. No measured case had a halogen, a precursor or a large ligand, or was on Mo or a compound.", "A random 75 early fragments were searched again, about three times as hard and from another seed. In rev-vdW-DF2 that found a state over 0.1 eV lower (3% of a mean formation energy) in 6 of them, by at most 0.8 eV. The larger ones among them had had about 50 to 65 starts on PET-MAD, where later ones have 112."], "first_starts_that_became_something_else_on_PET-MAD": {"CCO* + H*": 1}, "formation_energy_eV": {"reaction": "2 CH4(g) + H2O(g) → CCOH* + 4.5 H2(g)", "rev-vdW-DF2": 1.98, "r²SCAN+rVV10": 2.13, "optB88-vdW": 2.12, "RPBE": 2.95, "range": "0.97 eV, 42% of their mean size (0.15 eV without RPBE)", "signs": "agree"}, "in_rev-vdW-DF2": {"bonded": "C to 3 Ir; C to 2 Ir", "bonds_to_the_slab_Å": {"C1–Ir(s)": [2.04, 2.05, 2.05], "C2–Ir(s)": [2.15, 2.15]}, "own_bonds_Å": {"C1–C2": 1.46, "C2–O3": 1.36, "O3–H4": 0.98}, "bader_charge_e": -0.44, "bader_charges_e": {"C1": -0.35, "C2": 0.39, "O3": -1.04, "H4": 0.57}, "work_function_eV": {"clean": 5.53, "with_it": 5.24}, "d_band_centre_of_the_bonded_atoms_when_clean_eV": -2.1, "largest_move_of_a_slab_atom_Å": 0.17, "wavenumbers_cm-1": "132 190 338 343 415 434 516 678 991 1163 1296 3613", "poses_and_their_eV_above_it_on_the_structures_mesh": [["C to 3 Ir; C to 2 Ir", 0.0], ["C to 4 Ir; C to 1 Ir", 0.38], ["C to 2 Ir (×2)", 0.57], ["C to 2 Ir; C to 1 Ir", 0.59]], "structure_Å": "C1 0.00 0.00 0.10; C2 -0.73 -0.90 0.99; O3 -0.58 -0.71 2.33; H4 -1.13 -1.38 2.80; Ir(s) -1.25 0.70 -1.36; Ir(s) 0.94 -1.09 -1.36; Ir(s) 1.22 1.50 -0.56; Ir(s) -0.57 -2.82 0.04; Ir(s) -2.65 -1.12 0.04"}, "run_times": ["a search for a fragment's poses with the learned potential PET-MAD (76 atoms): 349 s on 16 vCPUs (AMD EPYC).", "relaxations with a learned potential, and not DFT (76 atoms): 18 s on one shared H100.", "rev-vdW-DF2 relaxation of a slab, 6 runs (72 to 76 atoms): 37 to 150 s each on 16 vCPUs (AMD EPYC, Intel Xeon).", "rev-vdW-DF2 single point on a slab, with a search for lower electronic states, 3 runs (72 to 76 atoms): 23 to 351 s each on 16 vCPUs (AMD EPYC).", "r²SCAN+rVV10 single point on a slab, with a search for lower electronic states, 2 runs (72 to 76 atoms): 120 to 332 s each on 16 vCPUs (AMD EPYC, Intel Xeon).", "optB88-vdW single point on a slab, with a search for lower electronic states, 2 runs (72 to 76 atoms): 48 to 84 s each on 16 vCPUs (AMD EPYC, Intel Xeon).", "RPBE single point on a slab, with a search for lower electronic states, 2 runs (72 to 76 atoms): 37 to 51 s each on 16 vCPUs (AMD EPYC).", "rev-vdW-DF2 force constants of an adsorbate by finite differences in the DFT code (76 atoms): 1,223 s on 16 vCPUs (Intel Xeon)."]}